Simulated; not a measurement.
{"formula": "PaCCl", "space_group": "C2/m", "property": "band gap", "method": {"name": "HSE06, without phonons or spin–orbit coupling", "program": "dft", "known_error": "We have no test on such magnets, and in our tests on four magnetic dioxides of actinides HSE06 missed the measured gap by 0.3 eV on average."}, "notes": ["HSE06's band edges were sought on its k-mesh, at points where the ground state's bands lie at or near their edges, and where its own levels pointed to a narrower gap. So a place that symmetry doesn't fix is usually taken from those bands, and is only rough.", "HSE06 with spin–orbit coupling isn't set up here for magnets.", "Spin–orbit coupling, which is left out, splits a partly filled f shell, and may change this gap markedly.", "Coordinates of k are in the reciprocal axes of the conventional cell.", "The remaining notes are on the crystal's structure and ground state.", "Few compounds of Pa have been made, so a missing competing phase is likelier than usual.", "A partly filled 5f shell has several states in r²SCAN, and a calculation can end in one that is up to 0.1 eV per atom above the lowest, with another gap and another ranking of the magnetic orders. In our tests, r²SCAN's volumes for metals with moments on uranium, plutonium or americium ran from 6% too small to 15% too large.", "The ground state's moments on protactinium are the spins alone, without the orbital moments that spin–orbit coupling brings. The real moments on protactinium, and their order, may be quite different, and in many such metals they vanish.", "DFT can miss strong correlation in the 5f bands of protactinium, so the real states at the Fermi level may be quite different.", "Without a U, r²SCAN+rVV10 can turn an insulating oxide or halide with moments into a metal."], "caution": "The crystal's structure or ground state is in some doubt; see the notes after the results.", "values": {"band_gap_eV": 0.67, "gap_type": "indirect", "valence_top_at": "near k = (0.08, 0.25, −0.33)", "conduction_bottom_at": "Γ", "least_direct_gap_eV": 0.79, "least_direct_gap_at": "Γ", "band_gap_with_spin_orbit_eV": null, "sizes_of_the_largest_moments_within_atomic_spheres_μB": {"Pa": 0.43}}, "structure": {"cell": {"a": 7.239, "b": 3.588, "c": 9.231, "beta": 94.13}, "sites": [["Pa", "4i", 0.1482, 0, 0.1477], ["C", "4i", 0.4238, 0, 0.0446], ["Cl", "4i", 0.1651, 0, 0.6552]], "relaxed_in": "r²SCAN+rVV10", "starting_structure": "a guess, made by putting other elements into another crystal's structure, and relaxing or resizing it with learned potentials"}, "ground_state": {"method": "r²SCAN+rVV10", "program": "dft", "energy_above_hull_meV_per_atom": 0, "band_gap_eV": 0.0, "band_gap_with_spin_orbit_eV": 0.0, "magnetic_order": "antiferromagnetic"}, "notes_on_the_results": {"notes": ["The structure was relaxed as a metal's, since r²SCAN+rVV10 leaves it no gap.", "The remaining notes are on the crystal's structure and ground state.", "DFT often gives a metal weak moments that the real one lacks, so this one's may not be real.", "Against the structure on which the magnetic orders were first compared, the lowest one's relaxation strains the crystal by up to 1.9%."]}, "run_times": {"this_property": ["HSE06 single point with band energies, 3 runs (6 atoms, 144 k-points, spin-polarised): from 11 min (bands at 5 k-points) to 14 min (bands at 4 k-points) on 16 vCPUs (Intel Xeon), summing to 39 min.", "PBEsol+U single point, 3 runs (6 atoms, 24 k-points, spin-polarised): 13 to 24 s each on 4 vCPUs (Intel Xeon), summing to 55 s.", "PBEsol+U search for the lowest filling of the orbitals (6 atoms, 24 k-points, spin-polarised, light settings): 63 s on 4 vCPUs (Intel Xeon).", "Together these used 10 vCPU-hours."]}}